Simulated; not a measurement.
{"formula": "ScCoRhIn", "space_group": "F-43m", "property": "a calculation that gave no result", "of": {"calculation": "magnetocrystalline anisotropy", "settings": {"functional": "r2SCAN", "self-consistent": false}}, "method": {"name": "magnetocrystalline anisotropy, for the crystal as relaxed in r²SCAN", "program": "dft"}, "notes": ["The remaining notes are on the crystal's structure and ground state.", "r²SCAN puts the magnetic metals Cr, Fe and Co too low in energy beside many of their compounds, so one that has been made can seem unstable, most of all where that element is among its competing phases.", "r²SCAN can give a metal moments that are too large, or that the real one lacks, and can choose the wrong order."], "caution": "The crystal's structure or ground state is in some doubt; see the notes after the results.", "structure": {"cell": {"a": 6.341}, "sites": [["Sc", "4a", 0, 0, 0], ["Co", "4c", 0.25, 0.25, 0.25], ["Rh", "4d", 0.75, 0.75, 0.75], ["In", "4b", 0.5, 0.5, 0.5]], "relaxed_in": "r²SCAN", "starting_structure": "a calculated one from the Open Quantum Materials Database"}, "ground_state": {"method": "r²SCAN", "program": "dft", "energy_above_hull_meV_per_atom": 69, "magnetic_order": "antiferromagnetic"}, "notes_on_the_results": {"notes": ["The anisotropy is not settled, since the spins' response to spin–orbit coupling comes out unstable. An unstable response may be the method's fault, or the calculated collinear order may be no minimum.", "The remaining notes are on the crystal's structure and ground state.", "In its magnetic order, a distortion strains the crystal by up to 1.0%, which is averaged out in the structure that is given."]}, "run_times": {"this_calculation": ["r²SCAN single point with force-theorem magnetic anisotropy, stopped by an error, 3 runs (16 atoms, 147 k-points, spin-polarised): 67 to 85 s each on 16 vCPUs (AMD EPYC), summing to 3.8 min."]}}